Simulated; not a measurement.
{"formula": "LiSr3Be3(BO3)3F4", "space_group": "R3m", "property": "piezoelectric response", "method": {"name": "r²SCAN, from the Berry phases and stresses of strained cells, the Born charges and the vibrations at Γ, at 0 K", "program": "dft", "known_error": "In our tests of r²SCAN on three crystals like wurtzite, d₃₃ was 2 to 20% from the measured one, and a soft crystal's coefficients, or those whose electrons' and atoms' parts largely cancel, can be much further off."}, "notes": ["The coefficients are the independent ones of one domain, in Voigt's notation, with x along a and y in the plane of a and b. e is for a held strain, and d for a free crystal. Both change sign in the inverted crystal.", "The remaining notes are on the crystal's structure and ground state.", "The gap in r²SCAN is typically 20 to 30% too narrow, by our tests."], "values": {"largest_longitudinal_e_C_per_m2": 0.64, "largest_longitudinal_d_pC_per_N": 7.6, "largest_shear_d_pC_per_N": 15.2, "size_of_hydrostatic_d_pC_per_N": 2.2, "largest_longitudinal_g_mV_m_per_N": 97.4, "largest_thickness_coupling_k2_percent": 3.8, "largest_shear_thickness_coupling_k2_percent": 9.4, "largest_clamped_film_e31f_C_per_m2": 0.81, "largest_harvesting_figure_GPa": 9.1, "e_C_per_m2": {"e15": -0.16, "e22": 0.6, "e31": -0.04, "e33": -0.26}, "d_pC_per_N": {"d15": 1.0, "d22": 7.6, "d31": 0.5, "d33": -3.2}, "elastic_constants_GPa": {"C11": 142, "C12": 60.7, "C13": 44.7, "C33": 93.9, "C44": 31.4, "C14": 12.4}}, "structure": {"cell": {"a": 10.45, "c": 8.321}, "sites": [["Li", "3a", 0, 0, -0.0008], ["Sr", "9b", 0.1329, 0.8671, 0.7229], ["Be", "9b", 0.2427, 0.7573, 0.0248], ["B", "9b", 0.1569, 0.8431, 0.2509], ["O", "9b", 0.2315, 0.7685, 0.2139], ["O", "18c", 0.0066, 0.2449, 0.2705], ["F", "3a", 0, 0, 0.3261], ["F", "9b", 0.2449, 0.7551, 0.562]], "relaxed_in": "r²SCAN", "starting_structure": "a calculated one from the Materials Cloud three-dimensional crystals database, as copied in the data set Massive Atomic Diversity"}, "ground_state": {"method": "r²SCAN", "program": "dft", "energy_above_hull_meV_per_atom": 50, "magnetic_order": "none"}, "notes_on_the_results": {"notes": ["The longitudinal e is largest in size along (x, y, z) = (0.00, −0.98, 0.20), at −0.64 C/m². Of that, +0.28 comes from the electrons with the atoms held, and −0.92 from the atoms' shifts.", "A plate's most nearly longitudinal thickness vibration has a coupling k² of up to 3.8%, with the plate's normal along (x, y, z) = (0.00, −0.99, 0.16). Along it, the static permittivity with the cell held is 7.8, and the stiffness against stretching is 147 GPa. A shear thickness vibration's k² is up to 9.4%, with the normal along a. Its motion is along (x, y, z) = (0.00, 0.85, 0.52), with an e of 0.59 C/m² in size and a stiffness at zero field of 49.0 GPa. The static permittivity along that normal is 7.8.", "In a film that its substrate holds in the plane, the transverse coefficient e₃₁,f, which is the charge on its faces for a stretch in the plane, is up to 0.81 C/m² in size, with the film's normal along (x, y, z) = (0.00, −0.99, 0.13). With that normal, e₃₁,f is +0.81 C/m² for a stretch along (x, y, z) = (1.00, 0.00, 0.00), against +0.17 for one across that. Of the +0.81, −0.36 comes from the electrons with the atoms held, and +1.17 from the atoms' shifts. The harvesting figure e₃₁,f²/ε is up to 9.1 GPa, with the normal along (x, y, z) = (0.00, −0.99, 0.15), where the film's relative permittivity is 8.1.", "In size, the largest longitudinal d is 7.6 pC/N, along (x, y, z) = (0.00, 1.00, 0.06). The largest voltage coefficient g of a plate with electrodes on its faces, which is d over the free crystal's permittivity, both along its normal, is 97.4 mV m/N, along (x, y, z) = (0.00, 1.00, 0.07). The largest shear coefficient of any cut is 15.2 pC/N in size, with the field along a, and the shear in a plane that contains the field. The hydrostatic coefficient, which is the polarisation that an equal pressure on all sides gives, is 2.2 pC/N in size. For a field along the polar axis, in whichever sense gives the larger result, the least of the three principal strain coefficients is −0.5 pC/N. That is no further from zero than its error of 0.8 pC/N, so its sign isn't settled."]}, "run_times": {"this_property": ["r²SCAN DFPT Γ-point phonons, permittivity and Born charges with their ground state (23 atoms, 54 k-points, further k-points of its own for the field's response): 47 s on 16 vCPUs (AMD EPYC).", "r²SCAN single point with Berry-phase polarisation, 5 runs (23 atoms, 4×4×4 k-mesh): 18 to 26 s each on 4 vCPUs (AMD EPYC), summing to 2.0 min.", "Together these used 21 vCPU-minutes."]}}